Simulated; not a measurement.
{"material": "amorphous Ta₀.₇Mg₀.₃O₂.₀₅ on GaN", "family": "amorphous insulators on GaN and silicon carbide", "design": {"channel": "GaN", "host": "Ta", "guest": "Mg", "share": 0.3, "nitrogen": 0}, "what": "one periodic stack of amorphous Ta₀.₇Mg₀.₃O₂.₀₅ and GaN(0001), with two interfaces", "formula": "Ga120Mg11Ta26H18N120O85", "method": "Quenched from the melt with the learned potential PET-MAD, and partly relaxed in r²SCAN with the channel's inner planes held. The barriers use this stack's line-up, HSE06 edges for the channel, and dielectric-dependent PBE0 edges for the vibrating glass. The channel is two mirrored halves, whose backs are capped with hydrogen and face each other across a gap.", "check_against_measurements": {"summary": "Barriers for holes were compared with 18 photoemission values from three groups, mostly of simple oxides on GaN. A change of insulator within one group's values was 0.63 eV off, against 1.03 eV for predicting no change, but among the metal oxides alone it was hardly better than predicting no change. Barriers for electrons failed the same check (1.6 eV off, no better than no change), and oxynitrides, the interface's own dipole and the other properties are unchecked.", "properties": {"barrier for holes": {"bar": "missed, with an error in a change of 0.63 eV, where 0.5 was allowed and predicting no change gives 1.03", "least_change_taken_as_resolved": "0.65 eV"}}, "failed": {"barrier for electrons": "an error in a change of 1.63 eV, against a bar of 0.50 and 1.60 for predicting no change"}}, "known_limit": "Against 12 measured cases on GaN and SiC, ten of this method's conduction edges were within about 0.8 eV, as often high as low. MgO's was about 3 eV too low, and that of an oxide of Al and Ti 1.5 eV too high. So a change in the barrier for electrons between insulators was no better than predicting none.", "caveats": ["By our own rule, a cell is partly crystallised if its cations' strongest Bragg peak is over half a perfect crystal's. Glassy ones have 0.15 to 0.4 of it, and some lie between.", "The hybrid's gaps of these glasses can miss those of real films by about 2 eV either way. Silica's is 9.9 eV against a measured 8.9 (Afanas'ev and Stesmans, 2000), and MgO's barriers on GaN are 2.3 eV for holes and 0.1 for electrons, against a measured 1.2 and 2.8 (Supardan and colleagues, 2019)."], "against_photoemission": "This very pair wasn't compared. In the check's Ta₂O₅ on GaN, the insulator's conduction edge over the channel's valence edge is 0.78 eV above one group's measured value, and the barrier for holes is 0.44 eV above one group's measured value. This design may miss by another amount.", "quench_ps": 14.1, "partly_crystallised": false, "strongest_bragg_peak_of_the_cations": 0.404, "barriers_ev": {"electrons": 1.407, "holes": 1.406}, "r2scan_gap_at_one_k_point_ev": 1.93, "largest_force_left_ev_angstrom": 0.177, "structure_from_learned_potential": {"lattice_angstrom": [[9.567, 5.524, 0.0], [-9.567, 5.524, 0.0], [0.0, 0.0, 46.724]], "sites_fractional": [["Ga", 0.9904, 0.4916, 0.5997], ["Ga", 0.1597, 0.8284, 0.6002], ["Ga", 0.9949, 0.9966, 0.5995], ["Ga", 0.1624, 0.3327, 0.5997], ["Ga", 0.3297, 0.6634, 0.5989], ["Ga", 0.322, 0.1568, 0.6037], ["Ga", 0.4905, 0.4938, 0.5994], ["Ga", 0.664, 0.8329, 0.6005], ["Ga", 0.4912, 0.9934, 0.6027], ["Ga", 0.6585, 0.3283, 0.6009], ["Ga", 0.8245, 0.6566, 0.6013], ["Ga", 0.8328, 0.1665, 0.6008], ["N", 0.1591, 0.6611, 0.587], ["N", 0.3273, 0.9958, 0.5872], ["N", 0.1629, 0.1644, 0.5877], ["N", 0.328, 0.4978, 0.5859], ["N", 0.4978, 0.8329, 0.5869], ["N", 0.4877, 0.3238, 0.587], ["N", 0.6605, 0.664, 0.5873], ["N", 0.8305, 0.9989, 0.5863], ["N", 0.6609, 0.1602, 0.5887], ["N", 0.8253, 0.4929, 0.586], ["N", 0.9917, 0.8264, 0.5875], ["N", 0.9959, 0.329, 0.5854], ["Ga", 0.1653, 0.6658, 0.5451], ["Ga", 0.3332, 0.0003, 0.5455], ["Ga", 0.1673, 0.1667, 0.5454], ["Ga", 0.3328, 0.4997, 0.5445], ["Ga", 0.5004, 0.8343, 0.5451], ["Ga", 0.4979, 0.3313, 0.5454], ["Ga", 0.6662, 0.6666, 0.5453], ["Ga", 0.8331, 0.0003, 0.5449], ["Ga", 0.6659, 0.1657, 0.5459], ["Ga", 0.8322, 0.499, 0.5449], ["Ga", 0.9987, 0.8319, 0.5452], ["Ga", 0.9994, 0.3326, 0.5445], ["N", 0.0, 0.5, 0.5312], ["N", 0.1667, 0.8333, 0.5312], ["N", 0.0, 0.0, 0.5312], ["N", 0.1667, 0.3333, 0.5312], ["N", 0.3333, 0.6667, 0.5312], ["N", 0.3333, 0.1667, 0.5312], ["N", 0.5, 0.5, 0.5312], ["N", 0.6667, 0.8333, 0.5312], ["N", 0.5, 0.0, 0.5312], ["N", 0.6667, 0.3333, 0.5312], ["N", 0.8333, 0.6667, 0.5312], ["N", 0.8333, 0.1667, 0.5312], ["Ga", 0.0, 0.5, 0.4893], ["Ga", 0.1667, 0.8333, 0.4893], ["Ga", 0.0, 0.0, 0.4893], ["Ga", 0.1667, 0.3333, 0.4893], ["Ga", 0.3333, 0.6667, 0.4893], ["Ga", 0.3333, 0.1667, 0.4893], ["Ga", 0.5, 0.5, 0.4893], ["Ga", 0.6667, 0.8333, 0.4893], ["Ga", 0.5, 0.0, 0.4893], ["Ga", 0.6667, 0.3333, 0.4893], ["Ga", 0.8333, 0.6667, 0.4893], ["Ga", 0.8333, 0.1667, 0.4893], ["N", 0.1667, 0.6667, 0.4756], ["N", 0.3333, 1.0, 0.4756], ["N", 0.1667, 0.1667, 0.4756], ["N", 0.3333, 0.5, 0.4756], ["N", 0.5, 0.8333, 0.4756], ["N", 0.5, 0.3333, 0.4756], ["N", 0.6667, 0.6667, 0.4756], ["N", 0.8333, 1.0, 0.4756], ["N", 0.6667, 0.1667, 0.4756], ["N", 0.8333, 0.5, 0.4756], ["N", 0.0, 0.8333, 0.4756], ["N", 1.0, 0.3333, 0.4756], ["Ga", 0.1667, 0.6667, 0.4337], ["Ga", 0.3333, 1.0, 0.4337], ["Ga", 0.1667, 0.1667, 0.4337], ["Ga", 0.3333, 0.5, 0.4337], ["Ga", 0.5, 0.8333, 0.4337], ["Ga", 0.5, 0.3333, 0.4337], ["Ga", 0.6667, 0.6667, 0.4337], ["Ga", 0.8333, 1.0, 0.4337], ["Ga", 0.6667, 0.1667, 0.4337], ["Ga", 0.8333, 0.5, 0.4337], ["Ga", 0.0, 0.8333, 0.4337], ["Ga", 1.0, 0.3333, 0.4337], ["N", 0.0, 0.5, 0.42], ["N", 0.1667, 0.8333, 0.42], ["N", 0.0, 0.0, 0.42], ["N", 0.1667, 0.3333, 0.42], ["N", 0.3333, 0.6667, 0.42], ["N", 0.3333, 0.1667, 0.42], ["N", 0.5, 0.5, 0.42], ["N", 0.6667, 0.8333, 0.42], ["N", 0.5, 0.0, 0.42], ["N", 0.6667, 0.3333, 0.42], ["N", 0.8333, 0.6667, 0.42], ["N", 0.8333, 0.1667, 0.42], ["Ga", 0.0, 0.5, 0.3782], ["Ga", 0.1667, 0.8333, 0.3782], ["Ga", 0.0, 0.0, 0.3782], ["Ga", 0.1667, 0.3333, 0.3782], ["Ga", 0.3333, 0.6667, 0.3782], ["Ga", 0.3333, 0.1667, 0.3782], ["Ga", 0.5, 0.5, 0.3782], ["Ga", 0.6667, 0.8333, 0.3782], ["Ga", 0.5, 0.0, 0.3782], ["Ga", 0.6667, 0.3333, 0.3782], ["Ga", 0.8333, 0.6667, 0.3782], ["Ga", 0.8333, 0.1667, 0.3782], ["N", 0.1667, 0.6667, 0.3645], ["N", 0.3333, 1.0, 0.3645], ["N", 0.1667, 0.1667, 0.3645], ["N", 0.3333, 0.5, 0.3645], ["N", 0.5, 0.8333, 0.3645], ["N", 0.5, 0.3333, 0.3645], ["N", 0.6667, 0.6667, 0.3645], ["N", 0.8333, 1.0, 0.3645], ["N", 0.6667, 0.1667, 0.3645], ["N", 0.8333, 0.5, 0.3645], ["N", 0.0, 0.8333, 0.3645], ["N", 1.0, 0.3333, 0.3645], ["H", 0.3333, 1.0, 0.3426], ["H", 0.1667, 0.1667, 0.3426], ["H", 0.3333, 0.5, 0.3426], ["H", 0.5, 0.8333, 0.3426], ["H", 0.6667, 0.6667, 0.3426], ["H", 0.6667, 0.1667, 0.3426], ["H", 0.8333, 0.5, 0.3426], ["H", 0.0, 0.8333, 0.3426], ["H", 1.0, 0.3333, 0.3426], ["Ga", 0.0026, 0.5055, 0.0013], ["Ga", 0.1704, 0.8391, 0.0021], ["Ga", 0.9997, 0.0045, 0.9988], ["Ga", 0.1714, 0.3352, 0.0012], ["Ga", 0.331, 0.6645, 0.001], ["Ga", 0.3394, 0.1706, 0.0006], ["Ga", 0.5041, 0.5002, 0.0019], ["Ga", 0.6692, 0.835, 0.0017], ["Ga", 0.5011, 0.0042, 0.9995], ["Ga", 0.6723, 0.3364, 0.0005], ["Ga", 0.8346, 0.6689, 0.0004], ["Ga", 0.8346, 0.1664, 0.9994], ["N", 0.1685, 0.6706, 0.0149], ["N", 0.3353, 0.0041, 0.0148], ["N", 0.1692, 0.167, 0.0134], ["N", 0.3373, 0.5019, 0.0145], ["N", 0.4991, 0.8334, 0.0128], ["N", 0.5053, 0.3345, 0.0146], ["N", 0.6689, 0.6682, 0.0146], ["N", 0.8352, 0.0029, 0.0146], ["N", 0.6716, 0.1699, 0.0139], ["N", 0.8357, 0.5034, 0.0146], ["N", 0.0008, 0.8377, 0.0128], ["N", 0.0023, 0.3358, 0.0125], ["Ga", 0.167, 0.6672, 0.0562], ["Ga", 0.3341, 0.001, 0.056], ["Ga", 0.1669, 0.166, 0.0553], ["Ga", 0.334, 0.5004, 0.056], ["Ga", 0.4998, 0.8337, 0.0552], ["Ga", 0.5008, 0.3331, 0.056], ["Ga", 0.6672, 0.6668, 0.056], ["Ga", 0.8341, 0.0008, 0.0558], ["Ga", 0.6675, 0.1671, 0.0554], ["Ga", 0.8332, 0.5003, 0.0559], ["Ga", 0.9999, 0.8342, 0.0552], ["Ga", 0.9997, 0.3332, 0.0552], ["N", 0.0, 0.5, 0.0693], ["N", 0.1667, 0.8333, 0.0693], ["N", 0.0, 0.0, 0.0693], ["N", 0.1667, 0.3333, 0.0693], ["N", 0.3333, 0.6667, 0.0693], ["N", 0.3333, 0.1667, 0.0693], ["N", 0.5, 0.5, 0.0693], ["N", 0.6667, 0.8333, 0.0693], ["N", 0.5, 0.0, 0.0693], ["N", 0.6667, 0.3333, 0.0693], ["N", 0.8333, 0.6667, 0.0693], ["N", 0.8333, 0.1667, 0.0693], ["Ga", 0.0, 0.5, 0.1112], ["Ga", 0.1667, 0.8333, 0.1112], ["Ga", 0.0, 0.0, 0.1112], ["Ga", 0.1667, 0.3333, 0.1112], ["Ga", 0.3333, 0.6667, 0.1112], ["Ga", 0.3333, 0.1667, 0.1112], ["Ga", 0.5, 0.5, 0.1112], ["Ga", 0.6667, 0.8333, 0.1112], ["Ga", 0.5, 0.0, 0.1112], ["Ga", 0.6667, 0.3333, 0.1112], ["Ga", 0.8333, 0.6667, 0.1112], ["Ga", 0.8333, 0.1667, 0.1112], ["N", 0.1667, 0.6667, 0.1249], ["N", 0.3333, 1.0, 0.1249], ["N", 0.1667, 0.1667, 0.1249], ["N", 0.3333, 0.5, 0.1249], ["N", 0.5, 0.8333, 0.1249], ["N", 0.5, 0.3333, 0.1249], ["N", 0.6667, 0.6667, 0.1249], ["N", 0.8333, 1.0, 0.1249], ["N", 0.6667, 0.1667, 0.1249], ["N", 0.8333, 0.5, 0.1249], ["N", 0.0, 0.8333, 0.1249], ["N", 1.0, 0.3333, 0.1249], ["Ga", 0.1667, 0.6667, 0.1668], ["Ga", 0.3333, 1.0, 0.1668], ["Ga", 0.1667, 0.1667, 0.1668], ["Ga", 0.3333, 0.5, 0.1668], ["Ga", 0.5, 0.8333, 0.1668], ["Ga", 0.5, 0.3333, 0.1668], ["Ga", 0.6667, 0.6667, 0.1668], ["Ga", 0.8333, 1.0, 0.1668], ["Ga", 0.6667, 0.1667, 0.1668], ["Ga", 0.8333, 0.5, 0.1668], ["Ga", 0.0, 0.8333, 0.1668], ["Ga", 1.0, 0.3333, 0.1668], ["N", 0.0, 0.5, 0.1805], ["N", 0.1667, 0.8333, 0.1805], ["N", 0.0, 0.0, 0.1805], ["N", 0.1667, 0.3333, 0.1805], ["N", 0.3333, 0.6667, 0.1805], ["N", 0.3333, 0.1667, 0.1805], ["N", 0.5, 0.5, 0.1805], ["N", 0.6667, 0.8333, 0.1805], ["N", 0.5, 0.0, 0.1805], ["N", 0.6667, 0.3333, 0.1805], ["N", 0.8333, 0.6667, 0.1805], ["N", 0.8333, 0.1667, 0.1805], ["Ga", 0.0, 0.5, 0.2223], ["Ga", 0.1667, 0.8333, 0.2223], ["Ga", 0.0, 0.0, 0.2223], ["Ga", 0.1667, 0.3333, 0.2223], ["Ga", 0.3333, 0.6667, 0.2223], ["Ga", 0.3333, 0.1667, 0.2223], ["Ga", 0.5, 0.5, 0.2223], ["Ga", 0.6667, 0.8333, 0.2223], ["Ga", 0.5, 0.0, 0.2223], ["Ga", 0.6667, 0.3333, 0.2223], ["Ga", 0.8333, 0.6667, 0.2223], ["Ga", 0.8333, 0.1667, 0.2223], ["N", 0.1667, 0.6667, 0.236], ["N", 0.3333, 1.0, 0.236], ["N", 0.1667, 0.1667, 0.236], ["N", 0.3333, 0.5, 0.236], ["N", 0.5, 0.8333, 0.236], ["N", 0.5, 0.3333, 0.236], ["N", 0.6667, 0.6667, 0.236], ["N", 0.8333, 1.0, 0.236], ["N", 0.6667, 0.1667, 0.236], ["N", 0.8333, 0.5, 0.236], ["N", 0.0, 0.8333, 0.236], ["N", 1.0, 0.3333, 0.236], ["H", 0.3333, 1.0, 0.2579], ["H", 0.1667, 0.1667, 0.2579], ["H", 0.3333, 0.5, 0.2579], ["H", 0.5, 0.8333, 0.2579], ["H", 0.6667, 0.6667, 0.2579], ["H", 0.6667, 0.1667, 0.2579], ["H", 0.8333, 0.5, 0.2579], ["H", 0.0, 0.8333, 0.2579], ["H", 1.0, 0.3333, 0.2579], ["Mg", 0.8546, 0.8817, 0.8756], ["Ta", 0.5794, 0.8502, 0.7851], ["O", 0.6655, 0.6428, 0.6853], ["O", 0.897, 0.3898, 0.6944], ["Mg", 0.3528, 0.0218, 0.9366], ["Ta", 0.5701, 0.9747, 0.7135], ["O", 0.1918, 0.9945, 0.8168], ["O", 0.1772, 0.1202, 0.6937], ["O", 0.1967, 0.8481, 0.9624], ["Ta", 0.2347, 0.1335, 0.7767], ["O", 0.6866, 0.1516, 0.7406], ["Ta", 0.2755, 0.469, 0.932], ["O", 0.6848, 0.7578, 0.7944], ["O", 0.3477, 0.5025, 0.8436], ["O", 0.9205, 0.9191, 0.6884], ["O", 0.3666, 0.0319, 0.863], ["O", 0.7759, 0.9955, 0.7709], ["O", 0.6948, 0.8321, 0.9628], ["Ta", 0.2059, 0.0432, 0.8672], ["O", 0.2197, 0.0549, 0.908], ["Mg", 0.1239, 0.1435, 0.9271], ["O", 0.1143, 0.7523, 0.7829], ["O", 0.9099, 0.2412, 0.8641], ["O", 0.6752, 0.5025, 0.9185], ["O", 0.4187, 0.717, 0.8053], ["O", 0.4493, 0.9752, 0.6425], ["O", 0.115, 0.5154, 0.8604], ["O", 0.2419, 0.9173, 0.6912], ["O", 0.6558, 0.0092, 0.9175], ["Ta", 0.1762, 0.6996, 0.9384], ["O", 0.7165, 0.9728, 0.6954], ["O", 0.4525, 0.6383, 0.9226], ["O", 0.79, 0.6039, 0.639], ["O", 0.1187, 0.3146, 0.9086], ["O", 0.5064, 0.8715, 0.7506], ["Mg", 0.5413, 0.2, 0.8752], ["O", 0.8711, 0.3879, 0.9113], ["O", 0.502, 0.0345, 0.9623], ["O", 0.0008, 0.544, 0.9625], ["O", 0.0331, 0.8812, 0.8618], ["Ta", 0.8132, 0.9886, 0.9368], ["O", 0.9763, 0.1849, 0.6851], ["O", 0.0142, 0.6744, 0.9176], ["Ta", 0.8191, 0.7329, 0.7087], ["O", 0.7023, 0.8159, 0.9095], ["O", 0.5678, 0.3569, 0.6895], ["Ta", 0.0856, 0.7973, 0.8185], ["O", 0.3632, 0.3638, 0.9168], ["O", 0.6162, 0.3163, 0.639], ["O", 0.8088, 0.9749, 0.8454], ["O", 0.5934, 0.9849, 0.8115], ["Ta", 0.5211, 0.8217, 0.9051], ["Mg", 0.6965, 0.3124, 0.7104], ["Mg", 0.17, 0.8615, 0.7369], ["O", 0.823, 0.6539, 0.9608], ["O", 0.4183, 0.8239, 0.6947], ["Mg", 0.0654, 0.5689, 0.7686], ["O", 0.9926, 0.216, 0.741], ["O", 0.5527, 0.1141, 0.6962], ["O", 0.8181, 0.1436, 0.9595], ["O", 0.1567, 0.3559, 0.6387], ["Ta", 0.307, 0.8026, 0.6613], ["O", 0.9061, 0.6246, 0.8302], ["O", 0.9937, 0.9904, 0.6397], ["Ta", 0.8515, 0.2199, 0.7621], ["O", 0.5101, 0.3483, 0.8656], ["O", 0.6324, 0.1119, 0.8586], ["Ta", 0.6217, 0.4842, 0.6589], ["O", 0.7314, 0.7723, 0.7396], ["O", 0.8565, 0.2198, 0.8032], ["O", 0.3599, 0.2637, 0.8035], ["O", 0.3516, 0.8306, 0.9198], ["O", 0.6944, 0.3551, 0.9601], ["O", 0.0392, 0.0595, 0.7791], ["Ta", 0.4095, 0.372, 0.8375], ["Ta", 0.7732, 0.1117, 0.8366], ["O", 0.8663, 0.1691, 0.6407], ["Ta", 0.2539, 0.5989, 0.8286], ["Mg", 0.6499, 0.6611, 0.9386], ["Ta", 0.016, 0.3856, 0.8883], ["O", 0.9566, 0.4398, 0.6373], ["O", 0.3669, 0.1958, 0.961], ["Ta", 0.7524, 0.6557, 0.8231], ["O", 0.2495, 0.2578, 0.7465], ["O", 0.526, 0.2005, 0.917], ["Mg", 0.6651, 0.1684, 0.9405], ["O", 0.9862, 0.7468, 0.6849], ["O", 0.8984, 0.4016, 0.7592], ["O", 0.1954, 0.3417, 0.9621], ["O", 0.5856, 0.4906, 0.8166], ["O", 0.1597, 0.8301, 0.6404], ["O", 0.6991, 0.8742, 0.6394], ["O", 0.3431, 0.6929, 0.6376], ["Ta", 0.1279, 0.9656, 0.6682], ["O", 0.1705, 0.5486, 0.9144], ["O", 0.9852, 0.0262, 0.9598], ["Ta", 0.8745, 0.887, 0.7687], ["Ta", 0.8476, 0.5287, 0.9354], ["O", 0.2361, 0.7673, 0.8353], ["Ta", 0.0327, 0.3664, 0.6633], ["Ta", 0.9972, 0.5891, 0.6997], ["O", 0.1391, 0.606, 0.6741], ["Ta", 0.5001, 0.3416, 0.9355], ["O", 0.2844, 0.1087, 0.6438], ["O", 0.1859, 0.4131, 0.6968], ["O", 0.2323, 0.2162, 0.8551], ["Ta", 0.841, 0.004, 0.6625], ["O", 0.2922, 0.0279, 0.7584], ["O", 0.9836, 0.8522, 0.7414], ["Mg", 0.4742, 0.161, 0.6631], ["O", 0.1418, 0.5066, 0.7996], ["O", 0.4765, 0.8068, 0.8681], ["O", 0.7271, 0.7003, 0.8581], ["O", 0.1116, 0.6598, 0.7312], ["Mg", 0.4437, 0.932, 0.8422], ["O", 0.4744, 0.4757, 0.6387], ["O", 0.8185, 0.5618, 0.7186], ["O", 0.9191, 0.8126, 0.8015], ["Ta", 0.1344, 0.2456, 0.7136], ["O", 0.5163, 0.4909, 0.9627], ["O", 0.2756, 0.6196, 0.9624], ["O", 0.9389, 0.0361, 0.9066]]}, "structure_after_r2scan": {"lattice_angstrom": [[9.567, 5.524, 0.0], [-9.567, 5.524, 0.0], [0.0, 0.0, 46.724]], "sites_fractional": [["Ga", 0.9948, 0.4928, 0.5997], ["Ga", 0.1634, 0.8292, 0.6], ["Ga", 0.9997, 0.9989, 0.5989], ["Ga", 0.1654, 0.3343, 0.6], ["Ga", 0.3335, 0.6652, 0.5982], ["Ga", 0.3267, 0.1596, 0.6023], ["Ga", 0.4955, 0.4958, 0.6001], ["Ga", 0.6694, 0.8335, 0.6005], ["Ga", 0.4955, 0.995, 0.601], ["Ga", 0.6615, 0.3294, 0.6007], ["Ga", 0.8291, 0.6582, 0.6009], ["Ga", 0.8339, 0.165, 0.5997], ["N", 0.1625, 0.6623, 0.5866], ["N", 0.3301, 0.9964, 0.5865], ["N", 0.1664, 0.1673, 0.5871], ["N", 0.3325, 0.4989, 0.5861], ["N", 0.5032, 0.8338, 0.5866], ["N", 0.4921, 0.3268, 0.5868], ["N", 0.6646, 0.6642, 0.5872], ["N", 0.8341, 0.9987, 0.5856], ["N", 0.6637, 0.1624, 0.5878], ["N", 0.8293, 0.4934, 0.5861], ["N", 0.9957, 0.828, 0.5873], ["N", 0.9986, 0.3295, 0.5855], ["Ga", 0.1656, 0.666, 0.5449], ["Ga", 0.3333, 0.0002, 0.5452], ["Ga", 0.1675, 0.1674, 0.5452], ["Ga", 0.3335, 0.4996, 0.5446], ["Ga", 0.5013, 0.8344, 0.545], ["Ga", 0.4985, 0.332, 0.5454], ["Ga", 0.6665, 0.6666, 0.5454], ["Ga", 0.8334, 0.0001, 0.5446], ["Ga", 0.6662, 0.1662, 0.5456], ["Ga", 0.8327, 0.499, 0.5449], ["Ga", 0.9991, 0.8321, 0.5452], ["Ga", 1.0, 0.3328, 0.5446], ["N", 0.0, 0.5, 0.5312], ["N", 0.1667, 0.8333, 0.5312], ["N", 0.0, 0.0, 0.5312], ["N", 0.1667, 0.3333, 0.5312], ["N", 0.3333, 0.6667, 0.5312], ["N", 0.3333, 0.1667, 0.5312], ["N", 0.5, 0.5, 0.5312], ["N", 0.6667, 0.8333, 0.5312], ["N", 0.5, 0.0, 0.5312], ["N", 0.6667, 0.3333, 0.5312], ["N", 0.8333, 0.6667, 0.5312], ["N", 0.8333, 0.1667, 0.5312], ["Ga", 0.0, 0.5, 0.4893], ["Ga", 0.1667, 0.8333, 0.4893], ["Ga", 0.0, 0.0, 0.4893], ["Ga", 0.1667, 0.3333, 0.4893], ["Ga", 0.3333, 0.6667, 0.4893], ["Ga", 0.3333, 0.1667, 0.4893], ["Ga", 0.5, 0.5, 0.4893], ["Ga", 0.6667, 0.8333, 0.4893], ["Ga", 0.5, 0.0, 0.4893], ["Ga", 0.6667, 0.3333, 0.4893], ["Ga", 0.8333, 0.6667, 0.4893], ["Ga", 0.8333, 0.1667, 0.4893], ["N", 0.1667, 0.6667, 0.4756], ["N", 0.3333, 1.0, 0.4756], ["N", 0.1667, 0.1667, 0.4756], ["N", 0.3333, 0.5, 0.4756], ["N", 0.5, 0.8333, 0.4756], ["N", 0.5, 0.3333, 0.4756], ["N", 0.6667, 0.6667, 0.4756], ["N", 0.8333, 1.0, 0.4756], ["N", 0.6667, 0.1667, 0.4756], ["N", 0.8333, 0.5, 0.4756], ["N", 0.0, 0.8333, 0.4756], ["N", 1.0, 0.3333, 0.4756], ["Ga", 0.1667, 0.6667, 0.4337], ["Ga", 0.3333, 1.0, 0.4337], ["Ga", 0.1667, 0.1667, 0.4337], ["Ga", 0.3333, 0.5, 0.4337], ["Ga", 0.5, 0.8333, 0.4337], ["Ga", 0.5, 0.3333, 0.4337], ["Ga", 0.6667, 0.6667, 0.4337], ["Ga", 0.8333, 1.0, 0.4337], ["Ga", 0.6667, 0.1667, 0.4337], ["Ga", 0.8333, 0.5, 0.4337], ["Ga", 0.0, 0.8333, 0.4337], ["Ga", 1.0, 0.3333, 0.4337], ["N", 0.0, 0.5, 0.42], ["N", 0.1667, 0.8333, 0.42], ["N", 0.0, 0.0, 0.42], ["N", 0.1667, 0.3333, 0.42], ["N", 0.3333, 0.6667, 0.42], ["N", 0.3333, 0.1667, 0.42], ["N", 0.5, 0.5, 0.42], ["N", 0.6667, 0.8333, 0.42], ["N", 0.5, 0.0, 0.42], ["N", 0.6667, 0.3333, 0.42], ["N", 0.8333, 0.6667, 0.42], ["N", 0.8333, 0.1667, 0.42], ["Ga", 0.0, 0.5, 0.3782], ["Ga", 0.1667, 0.8333, 0.3782], ["Ga", 0.0, 0.0, 0.3782], ["Ga", 0.1667, 0.3333, 0.3782], ["Ga", 0.3333, 0.6667, 0.3782], ["Ga", 0.3333, 0.1667, 0.3782], ["Ga", 0.5, 0.5, 0.3782], ["Ga", 0.6667, 0.8333, 0.3782], ["Ga", 0.5, 0.0, 0.3782], ["Ga", 0.6667, 0.3333, 0.3782], ["Ga", 0.8333, 0.6667, 0.3782], ["Ga", 0.8333, 0.1667, 0.3782], ["N", 0.1667, 0.6667, 0.3645], ["N", 0.3333, 1.0, 0.3645], ["N", 0.1667, 0.1667, 0.3645], ["N", 0.3333, 0.5, 0.3645], ["N", 0.5, 0.8333, 0.3645], ["N", 0.5, 0.3333, 0.3645], ["N", 0.6667, 0.6667, 0.3645], ["N", 0.8333, 1.0, 0.3645], ["N", 0.6667, 0.1667, 0.3645], ["N", 0.8333, 0.5, 0.3645], ["N", 0.0, 0.8333, 0.3645], ["N", 1.0, 0.3333, 0.3645], ["H", 0.3333, 1.0, 0.3426], ["H", 0.1667, 0.1667, 0.3426], ["H", 0.3333, 0.5, 0.3426], ["H", 0.5, 0.8333, 0.3426], ["H", 0.6667, 0.6667, 0.3426], ["H", 0.6667, 0.1667, 0.3426], ["H", 0.8333, 0.5, 0.3426], ["H", 0.0, 0.8333, 0.3426], ["H", 1.0, 0.3333, 0.3426], ["Ga", 0.0025, 0.5063, 0.0013], ["Ga", 0.1709, 0.8405, 0.0019], ["Ga", 0.9994, 0.0048, 0.9988], ["Ga", 0.1711, 0.3355, 0.0008], ["Ga", 0.3313, 0.6653, 0.001], ["Ga", 0.3393, 0.1719, 0.0005], ["Ga", 0.5037, 0.5016, 0.0016], ["Ga", 0.669, 0.8359, 0.0015], ["Ga", 0.5008, 0.0048, 0.9994], ["Ga", 0.6726, 0.3378, 0.0006], ["Ga", 0.8347, 0.67, 0.0], ["Ga", 0.8347, 0.1674, 0.9993], ["N", 0.1687, 0.6716, 0.0148], ["N", 0.3356, 0.0055, 0.0148], ["N", 0.169, 0.1677, 0.0133], ["N", 0.3367, 0.502, 0.0144], ["N", 0.4993, 0.8344, 0.0128], ["N", 0.5056, 0.3362, 0.0144], ["N", 0.6691, 0.6692, 0.0144], ["N", 0.8351, 0.0037, 0.0144], ["N", 0.6716, 0.171, 0.0138], ["N", 0.836, 0.5047, 0.0145], ["N", 0.0011, 0.8383, 0.0128], ["N", 0.0026, 0.3367, 0.0124], ["Ga", 0.167, 0.6674, 0.0561], ["Ga", 0.3341, 0.0011, 0.0559], ["Ga", 0.1669, 0.1661, 0.0553], ["Ga", 0.3339, 0.5003, 0.056], ["Ga", 0.4998, 0.8338, 0.0552], ["Ga", 0.5009, 0.3333, 0.0559], ["Ga", 0.6672, 0.667, 0.0559], ["Ga", 0.8339, 0.0009, 0.0557], ["Ga", 0.6674, 0.1672, 0.0553], ["Ga", 0.8332, 0.5005, 0.0559], ["Ga", 0.9998, 0.8342, 0.0552], ["Ga", 0.9998, 0.3333, 0.0551], ["N", 0.0, 0.5, 0.0693], ["N", 0.1667, 0.8333, 0.0693], ["N", 0.0, 0.0, 0.0693], ["N", 0.1667, 0.3333, 0.0693], ["N", 0.3333, 0.6667, 0.0693], ["N", 0.3333, 0.1667, 0.0693], ["N", 0.5, 0.5, 0.0693], ["N", 0.6667, 0.8333, 0.0693], ["N", 0.5, 0.0, 0.0693], ["N", 0.6667, 0.3333, 0.0693], ["N", 0.8333, 0.6667, 0.0693], ["N", 0.8333, 0.1667, 0.0693], ["Ga", 0.0, 0.5, 0.1112], ["Ga", 0.1667, 0.8333, 0.1112], ["Ga", 0.0, 0.0, 0.1112], ["Ga", 0.1667, 0.3333, 0.1112], ["Ga", 0.3333, 0.6667, 0.1112], ["Ga", 0.3333, 0.1667, 0.1112], ["Ga", 0.5, 0.5, 0.1112], ["Ga", 0.6667, 0.8333, 0.1112], ["Ga", 0.5, 0.0, 0.1112], ["Ga", 0.6667, 0.3333, 0.1112], ["Ga", 0.8333, 0.6667, 0.1112], ["Ga", 0.8333, 0.1667, 0.1112], ["N", 0.1667, 0.6667, 0.1249], ["N", 0.3333, 1.0, 0.1249], ["N", 0.1667, 0.1667, 0.1249], ["N", 0.3333, 0.5, 0.1249], ["N", 0.5, 0.8333, 0.1249], ["N", 0.5, 0.3333, 0.1249], ["N", 0.6667, 0.6667, 0.1249], ["N", 0.8333, 1.0, 0.1249], ["N", 0.6667, 0.1667, 0.1249], ["N", 0.8333, 0.5, 0.1249], ["N", 0.0, 0.8333, 0.1249], ["N", 1.0, 0.3333, 0.1249], ["Ga", 0.1667, 0.6667, 0.1668], ["Ga", 0.3333, 1.0, 0.1668], ["Ga", 0.1667, 0.1667, 0.1668], ["Ga", 0.3333, 0.5, 0.1668], ["Ga", 0.5, 0.8333, 0.1668], ["Ga", 0.5, 0.3333, 0.1668], ["Ga", 0.6667, 0.6667, 0.1668], ["Ga", 0.8333, 1.0, 0.1668], ["Ga", 0.6667, 0.1667, 0.1668], ["Ga", 0.8333, 0.5, 0.1668], ["Ga", 0.0, 0.8333, 0.1668], ["Ga", 1.0, 0.3333, 0.1668], ["N", 0.0, 0.5, 0.1805], ["N", 0.1667, 0.8333, 0.1805], ["N", 0.0, 0.0, 0.1805], ["N", 0.1667, 0.3333, 0.1805], ["N", 0.3333, 0.6667, 0.1805], ["N", 0.3333, 0.1667, 0.1805], ["N", 0.5, 0.5, 0.1805], ["N", 0.6667, 0.8333, 0.1805], ["N", 0.5, 0.0, 0.1805], ["N", 0.6667, 0.3333, 0.1805], ["N", 0.8333, 0.6667, 0.1805], ["N", 0.8333, 0.1667, 0.1805], ["Ga", 0.0, 0.5, 0.2223], ["Ga", 0.1667, 0.8333, 0.2223], ["Ga", 0.0, 0.0, 0.2223], ["Ga", 0.1667, 0.3333, 0.2223], ["Ga", 0.3333, 0.6667, 0.2223], ["Ga", 0.3333, 0.1667, 0.2223], ["Ga", 0.5, 0.5, 0.2223], ["Ga", 0.6667, 0.8333, 0.2223], ["Ga", 0.5, 0.0, 0.2223], ["Ga", 0.6667, 0.3333, 0.2223], ["Ga", 0.8333, 0.6667, 0.2223], ["Ga", 0.8333, 0.1667, 0.2223], ["N", 0.1667, 0.6667, 0.236], ["N", 0.3333, 1.0, 0.236], ["N", 0.1667, 0.1667, 0.236], ["N", 0.3333, 0.5, 0.236], ["N", 0.5, 0.8333, 0.236], ["N", 0.5, 0.3333, 0.236], ["N", 0.6667, 0.6667, 0.236], ["N", 0.8333, 1.0, 0.236], ["N", 0.6667, 0.1667, 0.236], ["N", 0.8333, 0.5, 0.236], ["N", 0.0, 0.8333, 0.236], ["N", 1.0, 0.3333, 0.236], ["H", 0.3333, 1.0, 0.2579], ["H", 0.1667, 0.1667, 0.2579], ["H", 0.3333, 0.5, 0.2579], ["H", 0.5, 0.8333, 0.2579], ["H", 0.6667, 0.6667, 0.2579], ["H", 0.6667, 0.1667, 0.2579], ["H", 0.8333, 0.5, 0.2579], ["H", 0.0, 0.8333, 0.2579], ["H", 1.0, 0.3333, 0.2579], ["Mg", 0.8555, 0.8905, 0.8754], ["Ta", 0.5847, 0.8536, 0.7857], ["O", 0.6987, 0.6537, 0.6865], ["O", 0.918, 0.4079, 0.6948], ["Mg", 0.3508, 0.0235, 0.9372], ["Ta", 0.5874, 0.9776, 0.7126], ["O", 0.1965, 0.9908, 0.8206], ["O", 0.1994, 0.1374, 0.6922], ["O", 0.1965, 0.8505, 0.9622], ["Ta", 0.2418, 0.1443, 0.7785], ["O", 0.7045, 0.1617, 0.7398], ["Ta", 0.2786, 0.4702, 0.9321], ["O", 0.6926, 0.7609, 0.7943], ["O", 0.3649, 0.5132, 0.8472], ["O", 0.9462, 0.9304, 0.6876], ["O", 0.3717, 0.0361, 0.8654], ["O", 0.7838, 0.0023, 0.7744], ["O", 0.6903, 0.8328, 0.9624], ["Ta", 0.2096, 0.046, 0.8682], ["O", 0.2187, 0.0569, 0.9092], ["Mg", 0.1234, 0.1461, 0.928], ["O", 0.114, 0.7409, 0.7874], ["O", 0.9132, 0.2479, 0.8635], ["O", 0.6757, 0.5038, 0.9186], ["O", 0.4226, 0.7188, 0.8053], ["O", 0.4602, 0.9786, 0.6405], ["O", 0.1205, 0.519, 0.8619], ["O", 0.2907, 0.959, 0.6849], ["O", 0.656, 0.0127, 0.9171], ["Ta", 0.1768, 0.7004, 0.9388], ["O", 0.7338, 0.9744, 0.695], ["O", 0.4531, 0.6395, 0.9213], ["O", 0.8049, 0.6092, 0.6389], ["O", 0.1238, 0.3168, 0.908], ["O", 0.5211, 0.8788, 0.7505], ["Mg", 0.5499, 0.203, 0.8765], ["O", 0.869, 0.3891, 0.9113], ["O", 0.5004, 0.0322, 0.9621], ["O", 0.0008, 0.5439, 0.9624], ["O", 0.0337, 0.8828, 0.8634], ["Ta", 0.8133, 0.9907, 0.937], ["O", 0.9944, 0.2028, 0.6824], ["O", 0.0149, 0.6748, 0.9176], ["Ta", 0.8479, 0.754, 0.7104], ["O", 0.7047, 0.8204, 0.9096], ["O", 0.5945, 0.3675, 0.6906], ["Ta", 0.0866, 0.7942, 0.8231], ["O", 0.3664, 0.3657, 0.9162], ["O", 0.6224, 0.32, 0.6389], ["O", 0.8207, 0.9852, 0.8433], ["O", 0.5949, 0.9882, 0.8116], ["Ta", 0.5206, 0.825, 0.9053], ["Mg", 0.7172, 0.3104, 0.7087], ["Mg", 0.1694, 0.8501, 0.7509], ["O", 0.8221, 0.6564, 0.9605], ["O", 0.4366, 0.8311, 0.6934], ["Mg", 0.0951, 0.5682, 0.7717], ["O", 0.9843, 0.1806, 0.7392], ["O", 0.5829, 0.119, 0.6931], ["O", 0.8181, 0.1467, 0.9593], ["O", 0.1688, 0.3671, 0.6387], ["Ta", 0.3203, 0.8135, 0.6608], ["O", 0.9055, 0.6261, 0.8339], ["O", 0.0098, 0.0026, 0.6388], ["Ta", 0.8652, 0.2183, 0.7616], ["O", 0.5242, 0.354, 0.8666], ["O", 0.6367, 0.116, 0.858], ["Ta", 0.6399, 0.4912, 0.6595], ["O", 0.7549, 0.7967, 0.7395], ["O", 0.8552, 0.2334, 0.8028], ["O", 0.3649, 0.272, 0.8054], ["O", 0.3491, 0.8303, 0.9193], ["O", 0.6939, 0.3563, 0.9602], ["O", 0.048, 0.0694, 0.7839], ["Ta", 0.4203, 0.3788, 0.8399], ["Ta", 0.778, 0.1188, 0.8356], ["O", 0.855, 0.1557, 0.6387], ["Ta", 0.2692, 0.6053, 0.8318], ["Mg", 0.6503, 0.6631, 0.9385], ["Ta", 0.0173, 0.3867, 0.889], ["O", 0.9774, 0.4516, 0.6378], ["O", 0.3661, 0.1967, 0.961], ["Ta", 0.7546, 0.6598, 0.8243], ["O", 0.2524, 0.2573, 0.7472], ["O", 0.5257, 0.2011, 0.9176], ["Mg", 0.6637, 0.1687, 0.9411], ["O", 0.0269, 0.7674, 0.6897], ["O", 0.9441, 0.4053, 0.7555], ["O", 0.1931, 0.3389, 0.9616], ["O", 0.5914, 0.4929, 0.817], ["O", 0.1652, 0.8315, 0.64], ["O", 0.7157, 0.8696, 0.6391], ["O", 0.3441, 0.6965, 0.6365], ["Ta", 0.1459, 0.9777, 0.6676], ["O", 0.1702, 0.5478, 0.9154], ["O", 0.9831, 0.0241, 0.9598], ["Ta", 0.8862, 0.8972, 0.7714], ["Ta", 0.8485, 0.5296, 0.9355], ["O", 0.2432, 0.7699, 0.8377], ["Ta", 0.0634, 0.3975, 0.6652], ["Ta", 0.0218, 0.6032, 0.7054], ["O", 0.1563, 0.6152, 0.6767], ["Ta", 0.5013, 0.3434, 0.9356], ["O", 0.2952, 0.1172, 0.6415], ["O", 0.2022, 0.4217, 0.7], ["O", 0.2415, 0.2209, 0.8566], ["Ta", 0.8542, 0.0112, 0.661], ["O", 0.3017, 0.0343, 0.7629], ["O", 0.0042, 0.8709, 0.7448], ["Mg", 0.4786, 0.1567, 0.6633], ["O", 0.1594, 0.502, 0.8034], ["O", 0.4791, 0.8096, 0.868], ["O", 0.723, 0.71, 0.8581], ["O", 0.1483, 0.675, 0.7354], ["Mg", 0.4494, 0.941, 0.843], ["O", 0.4939, 0.4881, 0.6397], ["O", 0.8523, 0.5872, 0.723], ["O", 0.9266, 0.8115, 0.8029], ["Ta", 0.1409, 0.2452, 0.7131], ["O", 0.5111, 0.4941, 0.9621], ["O", 0.2794, 0.6225, 0.9624], ["O", 0.9388, 0.0425, 0.9067]]}, "definitions": "The barrier for holes is the channel's valence edge less the insulator's, and that for electrons is the insulator's conduction edge less the channel's. By our own rule, the glass's valence edge passes over one filled level for every 20 anions, which in oxides usually puts it 0.2 to 0.7 eV under the highest, and with nitrogen can put it further. Its conduction edge passes over up to as many empty levels that are spread over fewer than ten atoms.", "run_times": ["r²SCAN and HSE06 on the channel's crystal (4 atoms): 11 s on 16 vCPUs (Intel Xeon).", "melt, quench and vibrations of the glass with PET-MAD, 6 runs (104 atoms): 2,149 to 2,491 s each on 4 vCPUs (AMD EPYC).", "r²SCAN relaxation of the glass in the DFT code, 6 runs (104 atoms): 191 to 600 s each on 16 vCPUs (AMD EPYC, Intel Xeon).", "levels of the glass in the DFT code, once with HSE06 and twice with dielectric-dependent PBE0, 6 runs (104 atoms): 211 to 455 s each on 16 vCPUs (AMD EPYC, Intel Xeon).", "melt and quench of the insulator on the channel with PET-MAD, 10 runs (290 atoms): 574 to 5,122 s each on 16 vCPUs (AMD EPYC, Intel Xeon).", "r²SCAN relaxation of the stack in the DFT code, 10 runs (380 atoms): 436 to 2,173 s each on 16 vCPUs (AMD EPYC, Intel Xeon)."]}